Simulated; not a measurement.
{"formula": "Sc5HfC4", "space_group": "C2/m", "property": "Bader charges", "method": {"name": "r²SCAN, with Bader's analysis of the density", "program": "our DFT code", "known_error": "In our tests on over 100 crystals, our DFT code's and VASP's mean charges of an element differed by 0.01 e in the median, and by about 0.3 e at most, in perchlorates, where our DFT code's match a calculation with all the electrons."}, "notes": ["Sites are numbered by element in the order of the structure's list, and are given only where an element's atoms differ by 0.05 e or more.", "A Bader charge is not an oxidation state: in a salt it's usually smaller, and in an alloy it also counts how the atoms share the space.", "Our own script averages the atoms' charges, and gives any maximum of the density on a bond between two like atoms of a non-metal or metalloid to those atoms.", "Electrons between the atoms, as in an electride, count as an atom's unless the density has a maximum there.", "The values leave out spin–orbit coupling.", "The remaining notes are on the crystal's structure and ground state.", "r²SCAN can give a metal moments that are too large, or that the real one lacks, and can choose the wrong order."], "values": {"mean_charges_e": {"Sc": 1.47, "Hf": 2.04, "C": -2.23}, "charges_of_unlike_sites_e": {"Sc1": 1.53, "Sc2": 1.6, "Sc3": 1.31, "C1": -2.25, "C2": -2.2}, "mean_basin_volumes_Å3": {"Sc": 13.4, "Hf": 11.6, "C": 17.8}, "electrons_outside_the_atoms_per_formula_unit": 0.47}, "structure": {"cell": {"a": 14.425, "b": 3.318, "c": 6.661, "beta": 102.85}, "sites": [["Sc", "2a", 0, 0, 0], ["Sc", "4i", 0.3327, 0, 0.6442], ["Sc", "4i", 0.3413, 0, 0.1918], ["Hf", "2c", 0, 0, 0.5], ["C", "4i", 0.1667, 0, 0.587], ["C", "4i", 0.4993, 0, 0.752]], "relaxed_in": "r²SCAN", "starting_structure": "a calculated one from the Alexandria database"}, "ground_state": {"method": "r²SCAN", "program": "our DFT code", "energy_above_hull_meV_per_atom": 20, "magnetic_order": "ferromagnetic", "kind_of_order_is_decided_in_this_method": false}, "notes_on_the_results": {"notes": ["The density has maxima away from the nuclei, whose 0.47 electrons per formula unit belong to no atom.", "The basins leave out 4% of the cell, where the density is under 0.001 electrons per bohr³ or belongs to no atom."]}, "run_times": {"this_property": ["Our DFT code, r²SCAN single point with Bader charges (10 atoms, 648 k-points, spin-polarised): 61 s on 16 vCPUs (AMD EPYC)."]}}